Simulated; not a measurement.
{"formula": "HoPt3", "space_group": "Pm-3m", "property": "relaxed structure and ground state", "method": {"name": "optB86b-vdW", "program": "VASP 6.6.1", "in_general": "The crystal is relaxed with density functional theory in VASP, a plane-wave PAW code, using optB86b-vdW, a nonlocal van der Waals functional, with spin. DFT starts from a learned potential's guess (PET-MAD or PET-OMat) where that lies near the starting structure, and from the starting structure too where the guess goes far. A few collinear magnetic orders are tried wherever a moment survives, and the relaxation keeps the starting symmetry unless such an order lowers it. All this is at 0 K, for perfectly ordered crystals, without zero-point energy, spin–orbit coupling or a Hubbard U. VASP gives the energies, forces and stresses, and our own optimiser moves the atoms and the cell, with the stress corrected for the finite cutoff.", "caveats": ["Holding 4f in the core can leave false steps in formation energy against La and Lu, which keep it in the valence. We haven't measured them in optB86b-vdW. A frozen 4f shell overstates the lanthanides' contraction. In our r²SCAN tests against measured cells, insulators' volumes were typically 2% too large with Pr or Nd and 1 to 2% too small with Dy to Tm, against 0.5% too large with Y, La or Lu.", "Our PAW files hold the 4f electrons of Ho in the core, as those of a trivalent ion, so its 4f moments and levels are left out unless a method treats that shell by name."]}, "notes": ["Ho is calculated as trivalent, with its 4f electrons held in the core, so their moment and levels are left out.", "Holding 4f in the core can leave false steps in formation energy against La and Lu, which keep it in the valence. We haven't measured them in optB86b-vdW. A frozen 4f shell overstates the lanthanides' contraction. In our r²SCAN tests against measured cells, insulators' volumes were typically 2% too large with Pr or Nd and 1 to 2% too small with Dy to Tm, against 0.5% too large with Y, La or Lu."], "structure": {"cell": {"a": 4.078}, "sites": [["Ho", "1a", 0, 0, 0], ["Pt", "3c", 0, 0.5, 0.5]], "relaxed_in": "optB86b-vdW", "starting_structure": "a measured one from the Crystallography Open Database", "before_relaxation": {"space_group": "Pm-3m", "cell": {"a": 4.058}, "sites": [["Ho", "1a", 0, 0, 0], ["Pt", "3c", 0, 0.5, 0.5]]}}, "values": {"volume_Å3_per_atom": 16.96, "density_g_per_cm3": 18.36, "formation_energy_eV_per_atom": -1.077, "band_gap_eV": 0.0, "magnetic_order_without_4f_moments": "none"}, "measured": ["Measured at an unlisted temperature: a = 4.058 Å (Moriarty et al., Acta Crystallographica 19, 285, 1965; COD 2310228). The relaxed volume is 1.5% larger."], "notes_on_the_results": {"notes": ["Relaxed HoPt₃: space group Pm-3m, 4 atoms in the primitive cell, 16.96 Å³ per atom, 18.36 g/cm³", "Neighbours: Ho has 12 Pt at 2.88 Å [cuboctahedron]. Pt has 4 Ho at 2.88 Å and 8 Pt at 2.88 Å [cuboctahedron].", "Formation energy: −1.077 eV per atom, from hcp Ho (space group P6_3/mmc) and fcc Pt (space group Fm-3m).", "Magnetism: no moments. No lower state came from starting with parallel spins. Ho's 4f moment is left out, since its 4f electrons are held in the core.", "Band gap (optB86b-vdW): none, so it is a metal. The density of states at the Fermi level, averaged over about 0.1 eV, is 0.76 per eV per atom."]}, "run_times": {"this_calculation": ["VASP, optB86b-vdW single point, 3 runs (4 atoms, light settings): from 14 s (500 k-points) to 28 s (500 k-points, spin-polarised) on 16 vCPUs (AMD EPYC), summing to 68 s.", "The learned potential PET-OMat, finite-difference Hessian to precondition DFT's relaxation, 2 runs (4 atoms): 7 to 9 s each on 4 vCPUs (AMD EPYC).", "VASP, optB86b-vdW relaxation, 2 runs (4 atoms): 33 s (250 k-points, 2 steps) and 98 s (1,458 k-points, 3 steps) on 16 vCPUs (AMD EPYC).", "VASP, optB86b-vdW single point with band energies (4 atoms, 686 k-points, bands at 78 k-points): 28 s on 16 vCPUs (AMD EPYC).", "Together these used 62 vCPU-minutes."]}}